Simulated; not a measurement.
{"formula": "Ca2AgGe", "space_group": "Fm-3m", "property": "plasma frequency and Fermi velocity", "method": {"name": "r²SCAN", "program": "The DFT code and BoltzTraP2 26.3.1", "known_error": "In our tests on 28 metals, its plasma frequencies missed the measured ones by 13% in the median and were mostly too high, most of all in the magnets Fe and FeSn, at 1.7 and 2.6 times the measured."}, "notes": ["BoltzTraP2 interpolated the bands from 195 irreducible k-points. The sums over the Fermi surface are at 300 K, without spin–orbit coupling. The plasma frequency is Drude's, unscreened. All electrons are taken to have one mean free path λ, which isn't calculated. Correlations that make electrons heavier are left out."], "structure": {"cell": {"a": 7.265}, "sites": [["Ca", "8c", 0.25, 0.25, 0.25], ["Ag", "4a", 0, 0, 0], ["Ge", "4b", 0.5, 0.5, 0.5]], "relaxed_in": "r²SCAN", "starting_structure": "a calculated one from the Alexandria database"}, "values": {"plasma_frequency_eV": 4.19, "rms_fermi_velocity_1e5_m_per_s": 5.4, "resistivity_times_mean_free_path_1e-16_ohm_m2": 17.9}, "ground_state": {"method": "r²SCAN", "program": "dft", "energy_above_hull_meV_per_atom": 47, "magnetic_order": "none"}, "notes_on_the_results": {"notes": ["On their own k-mesh, these sums have 0.55 states per eV and atom at the Fermi level."]}, "run_times": {"this_property": ["r²SCAN single point with band energies, 5 runs (4 atoms, 8×8×8 k-mesh): from 6 s (bands at 35 k-points) to 15 s (bands at 320 k-points) on 4 vCPUs (AMD EPYC), summing to 48 s.", "BoltzTraP2, band interpolation and Boltzmann transport, 3 runs (4 atoms): from 5 s (1 band, 35 irreducible k-points) to 8 s (3 bands, 195 irreducible k-points) on 4 vCPUs (Intel Xeon), summing to 21 s.", "Together these used 4.6 vCPU-minutes."]}}